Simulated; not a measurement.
{"series": "The ions of OsX3, in the gas", "what_changes": "the ligand X", "about": "These values are gathered from the members' own records, and the series may have further members that aren't given here. A pair of members is compared in the methods that have both. The methods disagree on it if two put it in opposite orders, each by more than any stated margin, and it's otherwise too close to tell if one is within that margin. Signs are counted likewise. A percentage is null where the mean size is within the margin. Agreement between methods doesn't show that they're right.", "quantities": [{"quantity": "the vertical ionisation energy, in eV", "methods_and_checks": ["Single points in PySCF, in a triple-zeta basis with diffuse functions (quadruple zeta for CCSD(T)), on ωB97X-D3(BJ) structures, with a shared spin–orbit shift and, unless the value is vertical, zero-point energy. A member may never have been made. The check that follows covers only the members that are marked as within it. On 24 measured vertical ionisation energies of transition metals' compounds (d⁰ and d¹⁰ halides and oxides, metallocenes and two carbonyls), ωB97M-V is off by a mean of 0.22 eV (2.3%), which passes the limit of 5% that was set beforehand, as do its trends."], "members": [{"member": "OsH3 (X = H)", "ωB97M-V": 8.69, "PBE0-D3(BJ)": 8.66, "r²SCAN-D4": 8.71, "B2GP-PLYP-D3(BJ)": 8.7, "CCSD(T)": 8.68}, {"member": "OsMe3 (X = Me)", "ωB97M-V": 7.25, "PBE0-D3(BJ)": 7.15, "r²SCAN-D4": 7.04, "B2GP-PLYP-D3(BJ)": 7.24, "CCSD(T)": 7.28}, {"member": "OsF3 (X = F)", "ωB97M-V": 10.52, "PBE0-D3(BJ)": 10.31, "r²SCAN-D4": 10.19, "B2GP-PLYP-D3(BJ)": 10.39, "CCSD(T)": 10.37}, {"member": "OsCl3 (X = Cl)", "ωB97M-V": 9.47, "PBE0-D3(BJ)": 9.2, "r²SCAN-D4": 9.1, "B2GP-PLYP-D3(BJ)": 9.26, "CCSD(T)": 9.32}, {"member": "OsBr3 (X = Br)", "ωB97M-V": 9.05, "PBE0-D3(BJ)": 8.73, "r²SCAN-D4": 8.64, "B2GP-PLYP-D3(BJ)": 8.75, "CCSD(T)": 8.87}, {"member": "OsI3 (X = I)", "ωB97M-V": 8.43, "PBE0-D3(BJ)": 8.08, "r²SCAN-D4": 7.99, "B2GP-PLYP-D3(BJ)": 8.02, "CCSD(T)": 8.18}, {"member": "Os(OH)3 (X = OH, hydroxo)", "ωB97M-V": 8.19, "PBE0-D3(BJ)": 8.07, "r²SCAN-D4": 7.86, "B2GP-PLYP-D3(BJ)": 8.06, "CCSD(T)": 8.15}], "agreement": {"margin": 0.05, "all methods": {"on_each_member's_sign": {"agree": 7, "disagree": 0}, "on_each_pair's_order": {"agree": 19, "disagree": 1, "too_close_to_tell": 1}}, "PBE0-D3(BJ) against ωB97M-V": {"on_each_member's_sign": {"agree": 7, "disagree": 0}, "on_each_pair's_order": {"agree": 20, "disagree": 0, "too_close_to_tell": 1}, "mean_difference": -0.2, "mean_absolute_difference_as_percent_of_the_mean_size": 2.3, "mean_absolute_difference_in_changes_between_members_as_percent_of_their_mean_size": 11.9}, "r²SCAN-D4 against ωB97M-V": {"on_each_member's_sign": {"agree": 7, "disagree": 0}, "on_each_pair's_order": {"agree": 20, "disagree": 1}, "mean_difference": -0.296, "mean_absolute_difference_as_percent_of_the_mean_size": 3.4, "mean_absolute_difference_in_changes_between_members_as_percent_of_their_mean_size": 14.0}, "B2GP-PLYP-D3(BJ) against ωB97M-V": {"on_each_member's_sign": {"agree": 7, "disagree": 0}, "on_each_pair's_order": {"agree": 19, "disagree": 0, "too_close_to_tell": 2}, "mean_difference": -0.169, "mean_absolute_difference_as_percent_of_the_mean_size": 1.9, "mean_absolute_difference_in_changes_between_members_as_percent_of_their_mean_size": 14.8}, "CCSD(T) against ωB97M-V": {"on_each_member's_sign": {"agree": 7, "disagree": 0}, "on_each_pair's_order": {"agree": 20, "disagree": 0, "too_close_to_tell": 1}, "mean_difference": -0.107, "mean_absolute_difference_as_percent_of_the_mean_size": 1.3, "mean_absolute_difference_in_changes_between_members_as_percent_of_their_mean_size": 9.9}}}, {"quantity": "the adiabatic ionisation energy, in eV", "methods_and_checks": ["Single points in PySCF, in a triple-zeta basis with diffuse functions (quadruple zeta for CCSD(T)), on ωB97X-D3(BJ) structures, with a shared spin–orbit shift and, unless the value is vertical, zero-point energy. A member may never have been made. Each ion has the lowest form that any start reached. Other isomers weren't searched for, and may lie lower. The check that follows covers only the members that are marked as within it. On 23 measured adiabatic ionisation energies of transition metals' compounds (small oxides, carbonyls, Cp compounds and three monofluorides), ωB97M-V is off by a mean of 0.22 eV (2.9%), which passes the limit of 5% that was set beforehand, as do its trends."], "members": [{"member": "OsH3 (X = H)", "ωB97M-V": 8.44, "PBE0-D3(BJ)": 8.42, "r²SCAN-D4": 8.54, "B2GP-PLYP-D3(BJ)": 8.43, "CCSD(T)": 8.41}, {"member": "OsMe3 (X = Me)", "ωB97M-V": 7.15, "PBE0-D3(BJ)": 7.06, "r²SCAN-D4": 6.96, "B2GP-PLYP-D3(BJ)": 7.12, "CCSD(T)": 7.18}, {"member": "OsF3 (X = F)", "ωB97M-V": 9.74, "PBE0-D3(BJ)": 9.66, "r²SCAN-D4": 9.5, "B2GP-PLYP-D3(BJ)": 9.66, "CCSD(T)": 9.77}, {"member": "OsCl3 (X = Cl)", "ωB97M-V": 8.92, "PBE0-D3(BJ)": 8.74, "r²SCAN-D4": 8.57, "B2GP-PLYP-D3(BJ)": 8.64, "CCSD(T)": 8.83}, {"member": "OsBr3 (X = Br)", "ωB97M-V": 8.61, "PBE0-D3(BJ)": 8.37, "r²SCAN-D4": 8.2, "B2GP-PLYP-D3(BJ)": 8.21, "CCSD(T)": 8.44}, {"member": "OsI3 (X = I)", "ωB97M-V": 8.2, "PBE0-D3(BJ)": 7.91, "r²SCAN-D4": 7.75, "B2GP-PLYP-D3(BJ)": 7.65, "CCSD(T)": 7.89}, {"member": "Os(OH)3 (X = OH, hydroxo)", "ωB97M-V": 7.89, "PBE0-D3(BJ)": 7.78, "r²SCAN-D4": 7.64, "B2GP-PLYP-D3(BJ)": 7.83, "CCSD(T)": 7.95}], "agreement": {"margin": 0.05, "all methods": {"on_each_member's_sign": {"agree": 7, "disagree": 0}, "on_each_pair's_order": {"agree": 18, "disagree": 2, "too_close_to_tell": 1}}, "PBE0-D3(BJ) against ωB97M-V": {"on_each_member's_sign": {"agree": 7, "disagree": 0}, "on_each_pair's_order": {"agree": 20, "disagree": 0, "too_close_to_tell": 1}, "mean_difference": -0.144, "mean_absolute_difference_as_percent_of_the_mean_size": 1.7, "mean_absolute_difference_in_changes_between_members_as_percent_of_their_mean_size": 11.9}, "r²SCAN-D4 against ωB97M-V": {"on_each_member's_sign": {"agree": 7, "disagree": 0}, "on_each_pair's_order": {"agree": 19, "disagree": 1, "too_close_to_tell": 1}, "mean_difference": -0.256, "mean_absolute_difference_as_percent_of_the_mean_size": 3.4, "mean_absolute_difference_in_changes_between_members_as_percent_of_their_mean_size": 21.5}, "B2GP-PLYP-D3(BJ) against ωB97M-V": {"on_each_member's_sign": {"agree": 7, "disagree": 0}, "on_each_pair's_order": {"agree": 19, "disagree": 2}, "mean_difference": -0.201, "mean_absolute_difference_as_percent_of_the_mean_size": 2.4, "mean_absolute_difference_in_changes_between_members_as_percent_of_their_mean_size": 25.2}, "CCSD(T) against ωB97M-V": {"on_each_member's_sign": {"agree": 7, "disagree": 0}, "on_each_pair's_order": {"agree": 19, "disagree": 1, "too_close_to_tell": 1}, "mean_difference": -0.0686, "mean_absolute_difference_as_percent_of_the_mean_size": 1.2, "mean_absolute_difference_in_changes_between_members_as_percent_of_their_mean_size": 15.9}}}, {"quantity": "the adiabatic electron affinity, in eV", "methods_and_checks": ["Single points in PySCF, in a triple-zeta basis with diffuse functions (quadruple zeta for CCSD(T)), on ωB97X-D3(BJ) structures, with a shared spin–orbit shift and, unless the value is vertical, zero-point energy. A member may never have been made. Each ion has the lowest form that any start reached. Other isomers weren't searched for, and may lie lower. The check that follows covers only the members that are marked as within it. On 36 measured adiabatic electron affinities of transition metals' compounds (mostly oxides and carbonyls, with only two halides), ωB97M-V is off by a mean of 0.20 eV (9.8%), which passes the limit of 12% that was set beforehand, as do its trends."], "members": [{"member": "OsH3 (X = H)", "note": "The methods disagree on the spin of OsH3⁻: in CCSD(T) the singlet, at the neutral's structure, is 0.06 eV below the relaxed triplet that is given, in electronic energy. The methods disagree on the spin of OsH3⁻: the singlet is lower in r²SCAN-D4 and B2GP-PLYP-D3(BJ), by up to 0.03 eV. The relaxed OsH3⁻ is taken as the triplet in every method.", "ωB97M-V": 1.19, "PBE0-D3(BJ)": 1.07, "r²SCAN-D4": 1.05, "B2GP-PLYP-D3(BJ)": 1.12, "CCSD(T)": 1.18}, {"member": "OsMe3 (X = Me)", "ωB97M-V": 0.72, "PBE0-D3(BJ)": 0.69, "r²SCAN-D4": 0.73, "B2GP-PLYP-D3(BJ)": 0.88, "CCSD(T)": 0.98}, {"member": "OsF3 (X = F)", "ωB97M-V": 2.62, "PBE0-D3(BJ)": 2.53, "r²SCAN-D4": 2.44, "B2GP-PLYP-D3(BJ)": 2.62, "CCSD(T)": 2.75}, {"member": "OsCl3 (X = Cl)", "ωB97M-V": 3.09, "PBE0-D3(BJ)": 2.86, "r²SCAN-D4": 2.68, "B2GP-PLYP-D3(BJ)": 2.89, "CCSD(T)": 3.05}, {"member": "OsBr3 (X = Br)", "ωB97M-V": 3.24, "PBE0-D3(BJ)": 2.99, "r²SCAN-D4": 2.82, "B2GP-PLYP-D3(BJ)": 2.98, "CCSD(T)": 3.17}, {"member": "OsI3 (X = I)", "ωB97M-V": 3.4, "PBE0-D3(BJ)": 3.1, "r²SCAN-D4": 2.94, "B2GP-PLYP-D3(BJ)": 3.0, "CCSD(T)": 3.22}, {"member": "Os(OH)3 (X = OH, hydroxo)", "note": "The triplet of Os(OH)3⁻ lies too close to its singlet to be sure of its spin.", "ωB97M-V": 1.13, "PBE0-D3(BJ)": 1.1, "r²SCAN-D4": 1.01, "B2GP-PLYP-D3(BJ)": 1.28, "CCSD(T)": 1.35}], "agreement": {"margin": 0.05, "all methods": {"on_each_member's_sign": {"agree": 7, "disagree": 0}, "on_each_pair's_order": {"agree": 19, "disagree": 1, "too_close_to_tell": 1}}, "PBE0-D3(BJ) against ωB97M-V": {"on_each_member's_sign": {"agree": 7, "disagree": 0}, "on_each_pair's_order": {"agree": 20, "disagree": 0, "too_close_to_tell": 1}, "mean_difference": -0.15, "mean_absolute_difference_as_percent_of_the_mean_size": 6.8, "mean_absolute_difference_in_changes_between_members_as_percent_of_their_mean_size": 9.8}, "r²SCAN-D4 against ωB97M-V": {"on_each_member's_sign": {"agree": 7, "disagree": 0}, "on_each_pair's_order": {"agree": 20, "disagree": 0, "too_close_to_tell": 1}, "mean_difference": -0.246, "mean_absolute_difference_as_percent_of_the_mean_size": 11.3, "mean_absolute_difference_in_changes_between_members_as_percent_of_their_mean_size": 16.1}, "B2GP-PLYP-D3(BJ) against ωB97M-V": {"on_each_member's_sign": {"agree": 7, "disagree": 0}, "on_each_pair's_order": {"agree": 19, "disagree": 1, "too_close_to_tell": 1}, "mean_difference": -0.0886, "mean_absolute_difference_as_percent_of_the_mean_size": 8.1, "mean_absolute_difference_in_changes_between_members_as_percent_of_their_mean_size": 19.1}, "CCSD(T) against ωB97M-V": {"on_each_member's_sign": {"agree": 7, "disagree": 0}, "on_each_pair's_order": {"agree": 19, "disagree": 1, "too_close_to_tell": 1}, "mean_difference": 0.0443, "mean_absolute_difference_as_percent_of_the_mean_size": 5.9, "mean_absolute_difference_in_changes_between_members_as_percent_of_their_mean_size": 14.6}}}, {"quantity": "the peak of the total cross section for ionisation by electrons, in Å²", "methods_and_checks": ["The binary-encounter-Bethe (BEB) model, on PySCF's Hartree–Fock orbitals with its threshold moved to DFT's ionisation energy, or on G₀W₀'s levels from ωB97X-D3(BJ). Both have core potentials beyond Ne. On 1 measured peak cross section of a transition metal's compound, BEB on Hartree–Fock's levels is off by 0.30 Å² (2.0%), but that is too few to judge."], "members": [{"member": "OsH3 (X = H)", "BEB on Hartree–Fock's levels": 7.82, "BEB on G₀W₀'s levels": 8.98}, {"member": "OsMe3 (X = Me)", "BEB on Hartree–Fock's levels": 16.1, "BEB on G₀W₀'s levels": 18.8}, {"member": "OsF3 (X = F)", "BEB on Hartree–Fock's levels": 7.07, "BEB on G₀W₀'s levels": 8.82}, {"member": "OsCl3 (X = Cl)", "BEB on Hartree–Fock's levels": 13.4, "BEB on G₀W₀'s levels": 16.0}, {"member": "OsBr3 (X = Br)", "BEB on Hartree–Fock's levels": 15.9, "BEB on G₀W₀'s levels": 18.8}, {"member": "OsI3 (X = I)", "BEB on Hartree–Fock's levels": 19.7, "BEB on G₀W₀'s levels": 23.1}, {"member": "Os(OH)3 (X = OH, hydroxo)", "BEB on Hartree–Fock's levels": 10.6, "BEB on G₀W₀'s levels": 13.0}], "agreement": {"BEB on G₀W₀'s levels against BEB on Hartree–Fock's levels": {"on_each_member's_sign": {"agree": 7, "disagree": 0}, "on_each_pair's_order": {"agree": 20, "disagree": 0, "too_close_to_tell": 1}, "mean_difference": 2.42, "mean_absolute_difference_as_percent_of_the_mean_size": 18.7, "mean_absolute_difference_in_changes_between_members_as_percent_of_their_mean_size": 15.6}}}, {"quantity": "the mean static electronic polarisability, in Å³", "methods_and_checks": ["ωB97M-V without its VV10 term, in PySCF, with all electrons in x2c-TZVPPall and diffuse functions. The polarisability is the electronic part alone, from the dipole in small static fields. The check that follows covers only the members that are marked as within it. On 16 measured polarisabilities (of hydrides, halides, three metallocenes and OsO4), ωB97M-V is off by a mean of 0.31 Å³ (3.6%), which passes the limit of 6% that was set beforehand, as do its trends."], "members": [{"member": "OsH3 (X = H)", "ωB97M-V": 6.4}, {"member": "OsMe3 (X = Me)", "ωB97M-V": 12.9}, {"member": "OsF3 (X = F)", "ωB97M-V": 5.76}, {"member": "OsCl3 (X = Cl)", "ωB97M-V": 12.6}, {"member": "OsBr3 (X = Br)", "ωB97M-V": 16.4}, {"member": "OsI3 (X = I)", "ωB97M-V": 23.2}, {"member": "Os(OH)3 (X = OH, hydroxo)", "ωB97M-V": 8.32}]}]}